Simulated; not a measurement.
{"material": "amorphous SiO₂/largely crystalline HfO₂ with an oxide layer of 75% Li and 25% Th", "family": "dipole layers between amorphous silica and largely crystalline hafnia", "design": {"dopant": "Th", "codopant": "Li", "share": 75}, "added_cations_1e14_per_cm2": {"Li": 5.44, "Th": 1.81}, "method": "Learned potentials made this structure. NEP89 quenched the two films, and PET-MAD relaxed them, and then, with every mass set to 25 u, melted the middle of the stack at 5000 K, held it at 3200 K for 4.5 ps, cooled it to 1400 K in 9 ps and then to 100 K, and relaxed it. r²SCAN at 500 eV (PAW, Γ point, dipole correction) then relaxed it for up to 12 steps, towards 0.12 eV/Å. Atoms tagged 0 stayed where the potentials put them, and those tagged 2 moved as one body. The undoped stacks' and crystalline oxides' values were calculated beforehand in the DFT code, with the same PAW files. A threshold shift is the vacuum step of a blank, which is the same stack with a layer of HfO₂, less this stack's.", "check_against_measurements": "This method missed its check: for six elements, differences between mean shifts were 0.32 V off, where 0.25 was allowed and predicting no change gives 0.44. That supports a large change's direction, and not its size. The other quantities are unchecked. No measured shift was compared for Li. No measured shift was compared for Th.", "limits": "There is no silicon channel, gate metal or fixed charge, and the layer was put at the interface by hand. The potentials have no explicit long-range electrostatics. PET-MAD's energies favour large dipoles more than r²SCAN's do, so it probably exaggerates differences between layers. The slab's free faces can set its gap. The melt's height is fixed by an assumed volume for each oxide, which the added thickness mostly repeats.", "note": "This is one small glass. Its step scatters from glass to glass by 0.6 to 1.2 V, depending on the layer, so only the mean of many is a prediction. A state's shares are as the DFT code divides it among the atoms, and another division would give other shares.", "zero_of_the_shifts": "The blank only adds HfO₂ to HfO₂, which should shift nothing, yet its vacuum step lies 0.26 ± 0.05 V from that of the stack with no layer, for an unknown cause. So the zero of these shifts is unsure by about that much, and those from the blank were mostly more negative than the measured ones.", "threshold_shift_of_all_cells_V": {"mean": -0.895, "standard_error": 0.072, "cells": 128, "mean_from_the_stack_with_no_layer": -0.631}, "r2SCAN": {"vacuum_step_hafnia_less_silica_eV": -0.707, "slab_gap_eV": 4.033, "highest_filled_state_shares": {"O": 0.94, "Si": 0.0, "Hf": 0.03, "Th": 0.02, "Li": 0.0}, "lowest_empty_state_shares": {"O": 0.38, "Si": 0.0, "Hf": 0.61, "Th": 0.0, "Li": 0.0}, "threshold_shift_V": -0.863, "largest_force_left_eV_per_angstrom": 0.111, "dopants": {"Li": {"effective_coordination_number": 3.37, "oxygen_bond_angstrom": 1.966, "share_of_its_oxygens_on_Si": 0.71, "share_of_its_oxygens_on_Hf": 0.57}, "Th": {"effective_coordination_number": 5.81, "oxygen_bond_angstrom": 2.331, "share_of_its_oxygens_on_Si": 0.54, "share_of_its_oxygens_on_Hf": 0.54}}, "Si_O_Si_bridges": 40, "oxygens_on_one_Si": 16, "O_O_bonds": 0}, "structure_from_the_learned_potentials": {"cell_angstrom": [10.5, 10.5, 28.0], "elements": "O Si Si O O Si Si O O Si O O O O O O Si Si O O O O O Si O O O O O Si O O Si Si Si O O O O O Si O Si O O Si O Si O O O O O O Si Si Si O Si O Si O O O O O Si Si Si O O O O O O O Hf O O Hf Hf O Hf O Hf O O Hf O O O Hf O O Hf O Hf O O Hf O O O O Hf O O O Hf Hf O O O Hf O Hf O Hf O O O Hf O Hf O Hf O O O Hf O O Hf O O Hf O Hf O O O Hf O O O Th Li O O O O O Li Li Li Li Th Li O", "tags": "011101101001001000001100111100000101100011010011010001100011010011011000122121121211212112122221111211222212211222212111211221121211122122112122111111111111111", "positions_angstrom": [[3.617, 1.126, 7.398], [10.175, 3.08, 12.166], [7.602, 2.299, 10.952], [8.161, 0.988, 10.19], [2.63, 7.328, 5.571], [4.9, 5.556, 12.342], [1.682, 1.268, 11.012], [6.095, 4.151, 5.808], [9.149, 2.74, 18.772], [1.507, 3.139, 6.194], [9.418, 0.23, 6.025], [5.076, 8.557, 11.269], [2.141, 4.634, 5.955], [0.182, 6.115, 6.017], [6.315, 2.907, 10.144], [10.441, 2.784, 5.861], [6.279, 2.517, 5.998], [1.749, 6.162, 6.347], [7.219, 9.412, 6.876], [8.988, 1.961, 7.948], [1.094, 10.216, 11.331], [9.978, 1.739, 13.052], [2.459, 2.173, 5.297], [8.832, 9.543, 6.977], [3.449, 4.828, 12.22], [4.596, 9.59, 13.834], [10.171, 7.851, 10.748], [1.454, 7.966, 12.694], [9.32, 8.074, 6.581], [2.61, 7.685, 8.666], [4.846, 8.746, 6.338], [6.202, 2.205, 7.597], [6.778, 5.261, 6.798], [4.642, 4.253, 16.877], [9.443, 6.507, 6.953], [8.902, 3.3, 11.13], [7.138, 1.84, 12.407], [1.699, 2.822, 7.788], [9.465, 6.393, 8.584], [7.808, 2.2, 5.546], [1.074, 8.635, 11.3], [5.53, 6.082, 10.862], [3.26, 8.761, 6.114], [2.026, 8.142, 10.067], [5.09, 1.649, 5.281], [9.194, 1.832, 6.323], [2.821, 1.572, 9.839], [5.362, 8.453, 12.92], [9.324, 9.931, 8.476], [5.736, 4.418, 13.129], [3.969, 6.852, 8.98], [2.619, 8.9, 7.592], [6.53, 4.688, 8.298], [0.313, 1.334, 9.71], [7.259, 2.067, 14.014], [3.077, 2.262, 8.425], [6.088, 8.315, 7.244], [6.265, 6.781, 6.754], [10.347, 6.511, 9.896], [1.078, 2.832, 11.359], [3.602, 1.123, 5.767], [2.722, 1.286, 12.354], [8.343, 5.433, 6.454], [1.749, 6.509, 7.954], [6.849, 8.754, 13.556], [0.631, 5.26, 10.295], [5.746, 3.326, 8.675], [9.393, 0.906, 9.148], [5.169, 7.453, 10.03], [5.972, 8.356, 8.876], [3.092, 10.142, 5.264], [4.138, 3.494, 8.525], [8.094, 3.35, 14.496], [0.045, 7.911, 20.712], [0.094, 9.662, 22.667], [5.993, 0.714, 16.799], [1.459, 9.661, 21.192], [4.123, 5.589, 17.694], [6.009, 9.69, 19.054], [6.708, 2.654, 21.211], [10.026, 7.93, 18.746], [5.297, 0.909, 20.722], [7.506, 4.448, 18.373], [1.088, 9.638, 19.123], [9.3, 4.405, 22.303], [7.956, 0.734, 14.796], [8.152, 9.658, 22.733], [10.082, 0.914, 18.728], [10.19, 9.605, 14.478], [7.82, 4.404, 20.924], [2.287, 9.228, 15.435], [6.708, 6.155, 21.21], [2.895, 9.659, 22.727], [8.154, 6.158, 22.732], [1.459, 2.66, 21.19], [6.545, 6.204, 18.986], [5.478, 7.918, 18.309], [1.332, 6.113, 19.062], [9.674, 6.902, 14.63], [6.711, 9.656, 21.206], [0.515, 2.662, 15.487], [1.722, 6.236, 15.329], [5.338, 2.654, 22.683], [5.293, 4.404, 20.724], [1.458, 6.161, 21.192], [2.574, 7.911, 20.908], [4.093, 3.024, 17.839], [7.823, 7.906, 20.919], [9.298, 7.907, 22.302], [2.278, 6.35, 17.253], [9.055, 4.518, 17.05], [5.294, 7.9, 20.724], [8.153, 2.654, 22.736], [9.3, 0.908, 22.301], [5.339, 6.152, 22.683], [9.993, 0.988, 14.863], [0.043, 4.409, 20.711], [5.246, 1.145, 18.478], [0.636, 0.686, 16.966], [3.456, 8.077, 17.912], [0.095, 2.66, 22.668], [2.187, 2.332, 16.822], [6.508, 2.732, 19.074], [4.041, 4.408, 22.305], [5.338, 9.656, 22.674], [0.915, 7.987, 14.623], [0.745, 7.899, 17.134], [2.577, 0.908, 20.906], [9.207, 6.059, 18.907], [4.042, 7.907, 22.305], [3.3, 0.668, 17.876], [4.877, 6.929, 13.25], [2.18, 9.606, 17.365], [2.572, 4.413, 20.909], [0.094, 6.158, 22.669], [6.097, 10.033, 15.199], [0.048, 0.914, 20.711], [4.043, 0.907, 22.303], [1.228, 2.562, 18.987], [0.01, 4.44, 12.94], [7.825, 0.907, 20.916], [0.022, 4.34, 18.608], [2.896, 2.659, 22.719], [2.896, 6.161, 22.724], [6.013, 8.482, 16.489], [3.875, 2.817, 13.528], [1.648, 4.93, 11.833], [3.85, 4.075, 15.5], [9.063, 9.67, 18.553], [1.44, 4.406, 17.134], [6.26, 4.378, 16.762], [2.928, 1.554, 15.197], [2.916, 10.416, 14.044], [6.665, 4.59, 14.767], [8.602, 8.316, 13.972], [0.506, 3.368, 9.526], [10.181, 4.788, 15.115], [3.963, 4.369, 19.357], [5.714, 1.753, 14.423]]}, "structure_after_r2SCAN": {"cell_angstrom": [10.5, 10.5, 28.0], "elements": "O Si Si O O Si Si O O Si O O O O O O Si Si O O O O O Si O O O O O Si O O Si Si Si O O O O O Si O Si O O Si O Si O O O O O O Si Si Si O Si O Si O O O O O Si Si Si O O O O O O O Hf O O Hf Hf O Hf O Hf O O Hf O O O Hf O O Hf O Hf O O Hf O O O O Hf O O O Hf Hf O O O Hf O Hf O Hf O O O Hf O Hf O Hf O O O Hf O O Hf O O Hf O Hf O O O Hf O O O Th Li O O O O O Li Li Li Li Th Li O", "tags": "011101101001001000001100111100000101100011010011010001100011010011011000122121121211212112122221111211222212211222212111211221121211122122112122111111111111111", "positions_angstrom": [[3.617, 1.126, 7.398], [10.115, 3.098, 12.168], [7.556, 2.293, 10.961], [8.16, 0.992, 10.209], [2.63, 7.328, 5.571], [4.638, 5.624, 12.206], [1.583, 1.218, 10.952], [6.095, 4.151, 5.808], [8.202, 2.895, 18.583], [1.507, 3.139, 6.194], [9.418, 0.23, 6.025], [4.783, 8.606, 11.195], [2.141, 4.634, 5.955], [0.182, 6.115, 6.017], [6.299, 2.904, 10.126], [10.441, 2.784, 5.861], [6.279, 2.517, 5.998], [1.749, 6.162, 6.347], [7.219, 9.412, 6.876], [8.988, 1.961, 7.948], [0.918, 10.189, 11.267], [9.766, 1.794, 13.044], [2.459, 2.173, 5.297], [8.832, 9.543, 6.977], [3.132, 5.08, 11.971], [4.049, 9.541, 13.781], [9.998, 7.902, 10.676], [1.178, 7.872, 12.621], [9.32, 8.074, 6.581], [2.61, 7.685, 8.666], [4.846, 8.746, 6.338], [6.202, 2.205, 7.597], [6.778, 5.261, 6.798], [3.857, 4.454, 16.641], [9.443, 6.507, 6.953], [8.834, 3.328, 11.141], [6.984, 1.82, 12.365], [1.699, 2.822, 7.788], [9.465, 6.393, 8.584], [7.808, 2.2, 5.546], [0.918, 8.618, 11.228], [5.503, 6.16, 10.858], [3.26, 8.761, 6.114], [1.918, 8.102, 10.042], [5.09, 1.649, 5.281], [9.194, 1.832, 6.323], [2.775, 1.574, 9.827], [4.952, 8.522, 12.861], [9.324, 9.931, 8.476], [5.318, 4.373, 12.944], [3.969, 6.852, 8.98], [2.619, 8.9, 7.592], [6.53, 4.688, 8.298], [0.299, 1.36, 9.677], [6.702, 2.19, 13.91], [3.077, 2.262, 8.425], [6.088, 8.315, 7.244], [6.265, 6.781, 6.754], [10.236, 6.514, 9.94], [1.026, 2.785, 11.408], [3.602, 1.123, 5.767], [2.598, 1.151, 12.281], [8.343, 5.433, 6.454], [1.749, 6.509, 7.954], [6.388, 8.985, 13.478], [0.522, 5.306, 10.445], [5.746, 3.326, 8.675], [9.371, 0.91, 9.146], [5.113, 7.501, 10.015], [5.972, 8.356, 8.876], [3.092, 10.142, 5.264], [4.138, 3.494, 8.525], [7.455, 3.534, 14.379], [-0.996, 8.066, 20.522], [-0.947, 9.817, 22.476], [5.113, 0.865, 16.609], [0.419, 9.816, 21.002], [3.289, 5.742, 17.499], [5.077, 9.853, 18.888], [5.668, 2.809, 21.02], [9.118, 8.069, 18.517], [4.256, 1.064, 20.532], [6.665, 4.612, 18.244], [0.129, 9.778, 18.937], [8.26, 4.56, 22.112], [7.382, 0.926, 14.824], [7.112, 9.813, 22.542], [9.135, 1.058, 18.518], [9.514, 9.636, 14.22], [6.779, 4.559, 20.733], [1.536, 9.463, 15.284], [5.668, 6.31, 21.02], [1.854, 9.814, 22.536], [7.114, 6.313, 22.542], [0.419, 2.815, 20.999], [5.597, 6.338, 18.845], [4.609, 8.052, 18.148], [0.341, 6.309, 18.877], [9.082, 6.972, 14.222], [5.671, 9.811, 21.015], [-0.406, 2.807, 15.556], [1.028, 6.362, 15.216], [4.298, 2.809, 22.492], [4.252, 4.558, 20.534], [0.418, 6.316, 21.001], [1.534, 8.066, 20.718], [3.222, 3.203, 17.524], [6.782, 8.061, 20.728], [8.258, 8.062, 22.112], [1.439, 6.5, 17.136], [8.25, 4.725, 16.892], [4.254, 8.055, 20.533], [7.112, 2.809, 22.545], [8.26, 1.062, 22.11], [4.298, 6.307, 22.492], [9.407, 0.994, 14.789], [-0.998, 4.564, 20.52], [4.346, 1.294, 18.282], [-0.209, 0.731, 16.784], [2.603, 8.224, 17.751], [-0.945, 2.815, 22.477], [1.307, 2.461, 16.698], [5.542, 2.896, 18.9], [3.001, 4.563, 22.114], [4.297, 9.811, 22.483], [0.29, 8.084, 14.445], [-0.103, 8.045, 16.905], [1.536, 1.063, 20.716], [8.249, 6.238, 18.735], [3.001, 8.062, 22.114], [2.396, 0.831, 17.727], [4.652, 6.953, 13.184], [1.316, 9.732, 17.223], [1.532, 4.568, 20.718], [-0.946, 6.313, 22.478], [5.509, 10.138, 15.102], [-0.993, 1.069, 20.52], [3.002, 1.062, 22.112], [0.255, 2.673, 18.799], [-0.028, 4.417, 13.008], [6.785, 1.061, 20.725], [-0.867, 4.489, 18.406], [1.855, 2.814, 22.528], [1.855, 6.316, 22.533], [5.326, 8.6, 16.397], [3.269, 3.018, 13.323], [1.378, 5.658, 12.174], [3.337, 4.405, 15.143], [8.141, 9.809, 18.287], [0.664, 4.556, 17.031], [5.481, 4.54, 16.634], [2.092, 1.896, 15.007], [2.42, 10.571, 13.937], [5.914, 4.674, 14.701], [8.107, 8.462, 13.627], [0.608, 3.479, 9.616], [9.386, 4.888, 14.934], [3.043, 4.486, 19.112], [5.139, 1.84, 14.144]]}, "run_times": ["melt and quench of 2 cells with the learned potential PET-MAD, 64 runs (159 atoms): 2,558 to 6,768 s each on 4 vCPUs (AMD EPYC, Intel Xeon).", "r²SCAN relaxation, 128 runs (159 atoms): 116 to 1,027 s each on 16 vCPUs (AMD EPYC, Intel Xeon).", "HSE06 single point, 4 runs (159 atoms): 545 to 753 s each on 16 vCPUs (Intel Xeon)."]}